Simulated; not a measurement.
{"formula": "C9H7N5", "space_group": "P-1", "property": "spin–orbit splittings at the band edges", "method": {"name": "r²SCAN with spin–orbit coupling", "program": "dft", "known_error": "In our tests on 11 semiconductors with no atom heavier than tellurium, r²SCAN's split-off energies were typically 5% under the measured ones (in Carrier and Wei, arXiv:cond-mat/0403409), while its gaps are usually too narrow, and its spin splittings have had only one test against measurement (Sakano et al., arXiv:1205.3005)."}, "notes": ["The bands, and so the gap, were made self-consistent with spin–orbit coupling, with no atom moved.", "The crystal has an inversion, which with time reversal keeps every level twofold, so no band's spins are split.", "Coordinates of k are in the reciprocal axes of the conventional cell.", "The remaining notes are on the crystal's structure and ground state.", "In a crystal of molecules, the gap in r²SCAN+rVV10 was typically 35 to 45% narrower than by G₀W₀ in our tests."], "values": {"r²SCAN_gap_without_the_coupling_eV": 3.88, "r²SCAN_gap_with_the_coupling_eV": 3.88, "valence_top_at": "near k = (0.42, 0, 0)", "conduction_bottom_at": "zone-boundary point k = (0.5, 0, 0.5)", "valence_spin_splitting_meV": 0, "valence_spin_splitting_coefficient_α_eV_Å": 0, "conduction_spin_splitting_meV": 0, "conduction_spin_splitting_coefficient_α_eV_Å": 0}, "structure": {"cell": {"a": 5.673, "b": 7.107, "c": 11.069, "alpha": 78.58, "beta": 77.75, "gamma": 73.15}, "sites": [["C", "2i", 0.0644, 0.2613, 0.1424], ["C", "2i", 0.097, 0.5107, 0.2517], ["C", "2i", 0.1338, 0.3718, 0.7759], ["C", "2i", 0.1681, 0.6216, 0.8853], ["C", "2i", 0.1697, 0.0763, 0.0969], ["C", "2i", 0.1972, 0.3272, 0.2113], ["C", "2i", 0.2429, 0.1737, 0.7299], ["C", "2i", 0.2659, 0.4388, 0.844], ["C", "2i", 0.2559, 0.7807, 0.5071], ["H", "2i", 0.0658, 0.7752, 0.5448], ["H", "2i", 0.0995, 0.1202, 0.7061], ["H", "2i", 0.2001, 0.5628, 0.3043], ["H", "2i", 0.2653, 0.6741, 0.9407], ["H", "2i", 0.3394, 0.0638, 0.799], ["H", "2i", 0.3764, 0.237, 0.2336], ["H", "2i", 0.4443, 0.3458, 0.8662], ["N", "2i", 0.2551, 0.9262, 0.0591], ["N", "2i", 0.3384, 0.8177, 0.3854], ["N", "2i", 0.3618, 0.23, 0.5036], ["N", "2i", 0.4254, 0.1901, 0.6158], ["N", "2i", 0.4357, 0.7516, 0.5762]], "relaxed_in": "r²SCAN+rVV10", "starting_structure": "a measured one from the Crystallography Open Database"}, "ground_state": {"method": "r²SCAN+rVV10", "program": "dft", "energy_above_hull_meV_per_atom": 303, "magnetic_order": "none"}, "notes_on_the_results": {"notes": ["Without the coupling, neither edge is a threefold level that lies clear of the other bands, so no split-off energy is given.", "The remaining notes are on the crystal's structure and ground state.", "Its volume ends 8% smaller than in the measured structure from which it began. The calculation leaves out thermal and zero-point expansion."]}, "run_times": {"this_property": ["r²SCAN single point, 2 runs (42 atoms): 5 s (24 k-points) and 10 s (112 k-points) on 16 vCPUs (AMD EPYC).", "r²SCAN single point with band energies, 3 runs (42 atoms, 24 k-points): from 10 s (bands at 30 k-points) to 13 s (bands at 60 k-points) on 16 vCPUs (AMD EPYC), summing to 35 s.", "r²SCAN+SOC single point with band energies (42 atoms, 24 k-points, with a search for the band edges over many further k-points): 19 s on 16 vCPUs (AMD EPYC).", "Together these used 18 vCPU-minutes."]}}